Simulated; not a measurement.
{"formula": "Bi2CuSbSe5", "space_group": "Cmc2_1", "property": "refractive index and optical absorption", "method": {"name": "r²SCAN with spin–orbit coupling, by independent particles, with the shift that would give HSE06's gap without the coupling, and without excitons, local fields or phonons", "program": "dft"}, "notes": ["Optical spectrum by independent particles, in the DFT code with r²SCAN and spin–orbit coupling, on the structure that r²SCAN+rVV10 relaxed, without excitons, local fields or phonons. Each transition is smeared by 0.1 eV, which limits how well an onset is placed.", "The remaining notes are on the crystal's structure and ground state.", "The ground state's band edges weren't searched for again with spin–orbit coupling, so its gap with that may be too wide. The ground state's two gaps alone don't show whether spin–orbit coupling has inverted the bands.", "r²SCAN+rVV10 puts Cu's and Ag's filled d levels too high, so such a compound's gap is typically 0.6 to 1.1 eV too narrow, and can close.", "With spin–orbit coupling a gap in r²SCAN+rVV10 is usually too narrow, unless the bands are inverted, so it needn't be nearer the real one than the gap without."], "caution": "Some of these results are doubtful; see the notes after them.", "values": {"refractive_index_at_589_nm": null, "onset_of_direct_absorption_at_1_per_μm_eV": null}, "structure": {"cell": {"a": 4.045, "b": 17.986, "c": 12.804}, "sites": [["Bi", "4a", 0, 0.0877, 0], ["Bi", "4a", 0, 0.1144, 0.3955], ["Cu", "4a", 0, 0.4275, 0.2007], ["Sb", "4a", 0, 0.2262, 0.6425], ["Se", "4a", 0, 0.049, 0.5994], ["Se", "4a", 0, 0.2871, 0.9619], ["Se", "4a", 0, 0.3008, 0.2754], ["Se", "4a", 0, 0.3734, 0.658], ["Se", "4a", 0, 0.4882, 0.3681]], "relaxed_in": "r²SCAN+rVV10", "starting_structure": "a calculated one from the Alexandria database"}, "ground_state": {"method": "r²SCAN+rVV10", "program": "dft", "energy_above_hull_meV_per_atom": 47, "magnetic_order": "none"}, "notes_on_the_results": {"notes": ["Since the unshifted direct gap with the coupling is so narrow, none of the figures in these notes is given as a value.", "Every transition is moved up by 0.21 eV, which without the coupling would make the least direct gap 0.66 eV, as in HSE06. The coupling narrows r²SCAN's least direct gap by 0.34 eV, to 0.11 eV, which the shift makes 0.32 eV. It narrows r²SCAN's band gap by 0.37 eV, and the same change turns the 0.66 eV in HSE06 into 0.29 eV.", "Averaged over polarisations, absorption reaches 1 per μm (10⁴ cm⁻¹) at 0.39 eV, which is 0.10 eV above the band gap of 0.29 eV, and 10 per μm at 1.09 eV. At 589 nm (2.10 eV) it is 52 per μm.", "Some polarisation reaches 1 per μm at 0.32 eV, and at 0.82 eV all of them do, a spread of 0.50 eV. By axis, it is first reached at 0.43 eV along a, 0.82 eV along b and 0.32 eV along c.", "Up to 7 eV, the mean ε₂, smoothed by 0.1 eV, has a peak of 20 at 2.1 eV.", "With the ions held, the mean permittivity is 22.18 in the static limit, for a long-wave index of 4.71 and a birefringence of 0.723. At 589 nm the mean refractive index is 4.30 (4.53 along a, 4.47 along b and 3.87 along c), with a birefringence of 0.664. That photon's energy lies above the direct gap, so the index there is the real part of a complex one, and can change fast with the wavelength. The mean index doesn't rise from 656 nm to 486, where it is 4.56 and 3.73, so it has no Abbe number.", "Sunlight (AM1.5G) offers 69.0 mA/cm² above the band gap of 0.29 eV, of which a film 500 nm thick on a mirror, with no reflection at its front, absorbs 65.6. With only the radiative loss of a perfect absorber with that gap, the film's efficiency would be 4.5%.", "Without the coupling, by the same functional and shift, absorption would reach 1 per μm at 0.81 eV, which is 0.15 eV above its band gap of 0.66 eV; the spread between polarisations would be 0.37 eV; at 589 nm the absorption would be 42 per μm and the index 4.93; the film's efficiency would be 19.6%.", "The shift exceeds the unshifted direct gap with the coupling, so the strength of the absorption near the edge is uncertain. The coupling could be strong enough here to have inverted the bands, which this crystal's symmetry wouldn't show. If it has, this isn't an ordinary insulator's spectrum. With the coupling the unshifted direct gap is under 0.15 eV. In this sum one k-point at so narrow a gap stands for its whole cell of the mesh, or is missed, so the absorption near the edge and the permittivity can be out several times over."], "on_the_method": {"known_error": "Our tests don't cover a spectrum that fails its checks."}}, "run_times": {"this_property": ["r²SCAN single point (18 atoms, 20 k-points): 19 s on 4 vCPUs (AMD EPYC).", "r²SCAN single point (18 atoms, 120 k-points): 22 s on 16 vCPUs (Intel Xeon).", "r²SCAN single point with band energies (18 atoms, 81 k-points, bands at 69 k-points): 36 s on 16 vCPUs (AMD EPYC).", "r²SCAN single point with band energies (18 atoms, 81 k-points, bands at 4 k-points): 39 s on 4 vCPUs (AMD EPYC).", "HSE06 single point with band energies (18 atoms, 60 k-points, bands at 6 k-points): 73 s on 32 vCPUs (AMD EPYC).", "HSE06 single point (18 atoms, 60 k-points): 50 s on 32 vCPUs (AMD EPYC).", "r²SCAN+SOC single point with band energies (18 atoms, 40 k-points, with a search for the band edges over many further k-points): 66 s on 16 vCPUs (AMD EPYC).", "r²SCAN+SOC ground state and band symmetries (18 atoms, 72 k-points): 7.4 min on 16 vCPUs (AMD EPYC).", "r²SCAN+SOC single point with independent-particle optics (18 atoms, 108 k-points, 864-point k-mesh for the optics, 458 bands): 19 min on 16 vCPUs (AMD EPYC).", "r²SCAN single point with independent-particle optics (18 atoms, 108 k-points, 864-point k-mesh for the optics, 229 bands): 3.2 min on 16 vCPUs (AMD EPYC).", "r²SCAN single point with independent-particle optics (18 atoms, 80 k-points, 229 bands, k·p interpolation between the k-points): 4.6 min on 4 vCPUs (AMD EPYC).", "Together these used 10 vCPU-hours."]}}